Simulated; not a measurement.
{"formula": "Rh2B", "space_group": "Pnma", "property": "surface energy and work function", "of": {"face": "(1 1 2)", "termination": "B, with B at 0.21 Å and Rh at 0.34 Å beneath it as cut"}, "method": {"name": "r²SCAN on a slab", "program": "dft", "known_error": "In our r²SCAN tests, work functions were 0.2 eV too low on average and up to 0.7 (37 faces of 16 crystals), and five elements' mean surface energies within 21% of measurement; compounds' are untested."}, "notes": ["The surface stress is rough: in our test on one face of a metal, it went from 0.8 to 1.9 N/m with the mesh and the thickness.", "The cut breaks 26.6 Rh–Rh (2.63 to 2.99 Å) and 20.0 Rh–B (2.08 to 2.48 Å) bonds per nm², for the two new faces together.", "The slab is bare and stoichiometric. A learned potential (PET-OMat) chose its cut and starting positions, from which r²SCAN relaxed it. A reconstruction may have been missed, and no other thickness was tried."], "caution": "The crystal's structure or ground state is in some doubt; see the notes after the results.", "values": {"surface_energy_J_per_m2": 1.98, "work_function_eV": 4.98, "tensile_surface_stress_averaged_over_directions_N_per_m": 2.2, "outer_atoms_move_out_from_slab_middle_A": {"B": -0.46}}, "structure": {"cell": {"a": 5.284, "b": 3.812, "c": 6.836}, "sites": [["Rh", "4c", 0.0017, 0.25, 0.1476], ["Rh", "4c", 0.1204, 0.25, 0.5989], ["B", "4c", 0.227, 0.25, 0.8979]], "relaxed_in": "r²SCAN", "starting_structure": "a calculated one from the Materials Project", "slab": {"atoms": 60, "thickness_A": 11.5, "surface_cell": {"a": 6.52, "b": 9.44, "gamma": 102.6}}}, "ground_state": {"method": "r²SCAN", "program": "dft", "energy_above_hull_meV_per_atom": 83, "magnetic_order": "none"}, "notes_on_the_results": {"notes": ["The remaining notes are on the crystal's structure and ground state.", "The crystal lies 83 meV per atom above another structure of this formula, one from our own calculations in space group P2_1/m."]}, "run_times": {"this_property": ["The learned potential PET-OMat, first guess at the structure, which DFT may not use (12 atoms): 12 s on 4 vCPUs (AMD EPYC).", "The learned potential PET-OMat, screening and relaxations of candidate slabs, 3 runs (at most 112 atoms): from 72 s (1 face) to 7.2 min (12 faces) on 16 vCPUs (AMD EPYC), summing to 9.8 min.", "r²SCAN relaxation in a fixed cell, 3 runs (cell with vacuum): from 24 s (24 atoms, 70 k-points, 6 steps) to 1.8 min (60 atoms, 24 k-points, 7 steps) on 16 vCPUs (AMD EPYC), summing to 2.7 min.", "r²SCAN single point, 6 runs: from 15 s (12 atoms, 1,560 k-points) to 1.7 min (60 atoms, 54 k-points, cell with vacuum) on 16 vCPUs (AMD EPYC), summing to 3.6 min.", "Together these used 4.3 vCPU-hours.", "These runs were for 3 cuts of its faces together."]}}